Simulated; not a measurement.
{"formula": "Cs2KTiF6", "space_group": "Immm", "property": "surface energy and band edges", "of": {"face": "(0 1 1)", "termination": "half a plane of K, with Cs at 1.33 Å beneath it as cut"}, "method": {"name": "r²SCAN+U (U = 1.4 eV on Ti) on a slab, with HSE06 for the band edges that are marked so", "program": "dft", "known_error": "Magnets with a gap are untested, and on ten faces of other crystals ionisation energies were on average 0.8 eV too low in r²SCAN and 0.4 eV off in HSE06, and up to 1.7 and 1.1 too low. No slab in those tests had a U."}, "notes": ["The slab was started in the crystal's magnetic order, and no other was tried at the face.", "The moments are sizes, for each element's outermost atoms, however deep those lie. Each is within a sphere whose radius is about 0.4 of its atom's shortest bond, so a change in that bond at the face changes the value by that alone.", "The cut leaves half of one plane on each side, and a face that ends in a whole plane can have very different values.", "The cut breaks 16.8 Cs–F (3.23 to 3.25 Å) and 8.4 K–F (2.57 Å) bonds per nm², for the two new faces together.", "The slab is bare and stoichiometric. A learned potential (PET-OMat) chose its cut and starting positions, from which r²SCAN+U relaxed it, with its middle held. A reconstruction may have been missed.", "The remaining notes are on the crystal's structure and ground state.", "In our tests on five chlorides and bromides, the gap in r²SCAN with a U was up to 1.5 eV too narrow. We have tested no fluoride, whose gap may be several eV too narrow.", "r²SCAN+U can choose the wrong magnetic order, or give one to a crystal that really has none.", "A U can give moments to a compound with one d electron that really has none, as it does the metal SrVO₃, and VO₂, whose ions really pair.", "With a U, an order of the d orbitals can distort a crystal far more than it really does."], "caution": "Some of these results are doubtful; see the notes after them.", "structure": {"cell": {"a": 6.371, "b": 6.472, "c": 9.158}, "sites": [["Cs", "4i", 0, 0, 0.2513], ["K", "2b", 0, 0.5, 0.5], ["Ti", "2d", 0.5, 0, 0.5], ["F", "4j", 0.5, 0, 0.2803], ["F", "8n", 0.2142, 0.2798, 0]], "relaxed_in": "r²SCAN+U (U = 1.4 eV on Ti)", "starting_structure": "a measured one from the Crystallography Open Database", "slab": {"atoms": 60, "thickness_A": 15.9, "surface_cell": {"a": 6.45, "b": 11.08, "gamma": 89.2}}}, "values": {"surface_energy_J_per_m2": 0.36, "ionisation_energy_eV": 1.7, "electron_affinity_eV": -0.28, "ionisation_energy_hse06_eV": 2.36, "electron_affinity_hse06_eV": -0.9, "tensile_surface_stress_averaged_over_directions_N_per_m": 0.2, "outer_atoms_move_out_from_slab_middle_A": {"K": -0.09}, "moment_within_spheres_of_topmost_atoms_μB": {"Ti": 0.7}, "their_moment_within_spheres_in_the_crystal_μB": {"Ti": 0.72}}, "ground_state": {"method": "r²SCAN+U", "program": "dft", "energy_above_hull_meV_per_atom": 0, "magnetic_order": "ferromagnetic", "kind_of_order_is_decided_in_this_method": false}, "notes_on_the_results": {"notes": ["The ionisation energy lies outside the usual range, so it may be wrong.", "In HSE06 the crystal and the slab may have their open shells in different states, so its band edges are less sure.", "In the slab's middle, the orbitals that have a U started from the crystal's own filling. Near its faces they went on from a thinner slab's, which had started from that too. The free atoms were slightly shaken. Some or all of the outer Ti ions ended in another filling than the crystal's. The outer ions' other fillings weren't searched, and one may lie lower.", "The remaining notes are on the crystal's structure and ground state.", "The crystal's relaxation began in space group Fm-3m with 10 atoms in the primitive cell, and didn't keep that symmetry.", "The magnetic order is undecided, since the lowest states are too close to rank with confidence."]}, "run_times": {"this_property": ["The learned potential PET-OMat, first guess at the structure, which DFT may not use (10 atoms): 10 s on 4 vCPUs (AMD EPYC).", "The learned potential PET-OMat, screening and relaxations of candidate slabs, 3 runs (at most 96 atoms): from 59 s (1 face) to 4.5 min (12 faces) on 16 vCPUs (AMD EPYC), summing to 7.4 min.", "r²SCAN+U relaxation in a fixed cell, 11 runs (spin-polarised): from 23 s (10 atoms, 96 k-points, 5 steps) to 4.6 min (30 atoms, 9 k-points, cell with vacuum, 10 steps) on 16 vCPUs (AMD EPYC), summing to 26 min.", "r²SCAN+U single point, 14 runs (spin-polarised): from 11 s (20 atoms, 40 k-points) to 84 s (50 atoms, 16 k-points, cell with vacuum) on 16 vCPUs (AMD EPYC), summing to 11 min.", "r²SCAN+U single point (10 atoms, 96 k-points, spin-polarised): 14 s on 4 vCPUs (AMD EPYC).", "r²SCAN+U single point with band energies, 4 runs (spin-polarised, cell with vacuum): from 1.9 min (50 atoms, 16 k-points, bands at 20 k-points) to 3.1 min (60 atoms, 8 k-points, bands at 17 k-points) on 16 vCPUs (AMD EPYC), summing to 10 min.", "r²SCAN+U single point with band energies (10 atoms, 48 k-points, bands at 1 k-point, spin-polarised): 9 s on 4 vCPUs (AMD EPYC).", "HSE06 single point with band energies (10 atoms, 48 k-points, bands at 1 k-point, spin-polarised): 18 s on 16 vCPUs (AMD EPYC).", "HSE06 single point, with its SCF unconverged, 2 runs (40 atoms, 4 k-points, spin-polarised, cell with vacuum): 7.8 to 8.2 min each on 16 vCPUs (AMD EPYC).", "HSE06 single point, 3 runs (4 k-points, spin-polarised, cell with vacuum): from 14 min (30 atoms) to 60 min (40 atoms) on 16 vCPUs (AMD EPYC), summing to 2.1 h.", "Together these used 53 vCPU-hours.", "These runs were for 4 cuts of its faces together."]}}